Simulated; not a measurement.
{"formula": "SeF", "space_group": "P1", "property": "Bader charges", "method": {"name": "r²SCAN+rVV10, with Bader's analysis of the density", "program": "our DFT code", "known_error": "In our tests on over 100 crystals, our DFT code's and VASP's mean charges of an element differed by 0.01 e in the median, and by about 0.3 e at most, in perchlorates, where our DFT code's match a calculation with all the electrons."}, "notes": ["Sites are numbered by element in the order of the structure's list, and are given only where an element's atoms differ by 0.05 e or more.", "A Bader charge is not an oxidation state: in a salt it's usually smaller, and in an alloy it also counts how the atoms share the space.", "Our own script averages the atoms' charges, and gives any maximum of the density on a bond between two like atoms of a non-metal or metalloid to those atoms.", "The remaining notes are on the crystal's structure and ground state.", "The gap of a halide in r²SCAN+rVV10 is typically 25 to 35% too narrow, by our tests."], "values": {"mean_charges_e": {"Se": 0.63, "F": -0.63}, "charges_of_unlike_sites_e": {"Se1": 2.36, "Se2": 0.03, "Se3": 0.1, "Se4": 0.05, "F1": -0.62, "F2": -0.6, "F3": -0.67, "F4": -0.65}, "mean_basin_volumes_Å3": {"Se": 25.4, "F": 15.3}}, "structure": {"cell": {"a": 4.924, "b": 4.747, "c": 7.148, "alpha": 95.66, "beta": 99.09, "gamma": 95.19}, "sites": [["Se", "1a", 0, 0, 0], ["Se", "1a", 0.0478, 0.2684, 0.4351], ["Se", "1a", 0.4354, 0.6127, 0.5397], ["Se", "1a", 0.7025, 0.5374, 0.3024], ["F", "1a", 0.0349, 0.8246, 0.7828], ["F", "1a", 0.1841, 0.3122, 0.974], ["F", "1a", 0.3315, 0.8822, 0.0906], ["F", "1a", 0.7098, 0.1467, 0.8719]], "relaxed_in": "r²SCAN+rVV10", "starting_structure": "a calculated one from the Alexandria database"}, "ground_state": {"method": "r²SCAN+rVV10", "program": "our DFT code", "energy_above_hull_meV_per_atom": 46, "magnetic_order": "none"}, "notes_on_the_results": {"notes": ["The remaining notes are on the crystal's structure and ground state.", "Another structure of this formula, one from Alexandria in space group P1 too but with its atoms arranged differently, lies 13 meV per atom below the crystal."]}, "run_times": {"this_property": ["Our DFT code, r²SCAN+rVV10 single point with Bader charges (8 atoms, 270 k-points): 19 s on 16 vCPUs (Intel Xeon)."]}}